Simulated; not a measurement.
{"formula": "HgS", "space_group": "F-43m", "property": "point defect", "of": {"defect": "Cl on S's site"}, "method": {"name": "r²SCAN+rVV10 supercell at one k-point, searched from several starting structures in PBEsol, corrected for its size, and set against HSE06's band edges", "program": "VASP 6.6.1, with our DFT code for the band edges and the permittivity, and pydefect 0.10.1 for the correction", "known_error": "Twenty donors' levels were 0.15 eV from measured ones on average, but the seven deeper than 0.1 eV were 0.4 off and the worst 1.4; formation energies were 0.5 eV off for Schottky and Frenkel pairs, nearly all in halides, and a like calculation of neutral oxygen vacancies was 0.8 eV off; those tests had no host whose gap r²SCAN closes."}, "notes": ["The remaining notes are on the crystal's structure and ground state.", "A real form can lie above another if it is made at high pressure or temperature. DFT can also misrank two forms, as r²SCAN puts rutile above anatase, and hcp Co above bcc."], "caution": "Some of these results are doubtful; see the notes after them.", "structure": {"cell": {"a": 5.895}, "sites": [["Hg", "4a", 0, 0, 0], ["S", "4c", 0.25, 0.25, 0.25]], "relaxed_in": "r²SCAN+rVV10", "starting_structure": "a measured one from the Crystallography Open Database"}, "values": {"host_band_gap_eV": 0.39, "stable_charges": [1, 0], "transition_levels": [{"charges": "+1/0", "above_valence_band_eV": 0.39, "below_conduction_band_eV": 0.0, "kind": "shallow donor"}], "formation_energy_with_fermi_level_at_valence_band_top_eV": {"+1": -0.44, "0": -0.05}, "formation_energy_with_fermi_level_in_mid_gap_eV": -0.24, "growth_for_these_energies": {"favours_the_defect": "most", "chemical_potentials_from_elements_at_0_K_eV": {"Cl": -1.57, "S": -0.4}, "in_equilibrium_with": ["elemental Hg", "solid Hg₃S₂Cl₂ from the Materials Project"]}}, "ground_state": {"method": "r²SCAN+rVV10", "program": "our DFT code", "energy_above_hull_meV_per_atom": 42, "magnetic_order": "none"}, "notes_on_the_results": {"notes": ["Charges from +1 to −1 were calculated, in a supercell of 54 atoms whose images lie 12.5 Å apart. There, at one mean-value k-point, away from Γ, VASP relaxed eight defect structures with PBEsol, and then, with r²SCAN+rVV10, the best at each charge that the defect held. A relaxation stops, often at its first step in the second functional, once it is predicted to gain under 4 meV more in the first or 8 meV in the second, and that gain is counted. One that runs out of steps may have up to 50 meV left. The size correction (after Kumagai and Oba) uses a static permittivity of 18.9, from our DFT code's perturbation theory with r²SCAN. That functional gives this crystal next to no gap, so the permittivity is a rough one, from a coarse k-mesh that avoids the points of high symmetry, and with the response to a field in HSE06.", "Aligned by the mean electrostatic potential, HSE06's valence-band top lies 0.32 eV below r²SCAN+rVV10's, and its conduction-band bottom 0.07 eV above r²SCAN+rVV10's, whose gap is 0.00 eV with the supercell's settings. Since its bands meet or nearly do, r²SCAN+rVV10's edges needn't be the same states as HSE06's, so whatever rests on them is rough. Spin–orbit coupling is left out, and may narrow that gap by up to a few tenths of an eV. Unless it is said below, a deep level stays put while those edges move, so its depth changes by that edge's shift.", "The level (+1/0) is shallow: no deeper state of its electron was found by a search that began in PBEsol, and a hydrogen-like model with a calculated band mass of 0.078 free-electron masses binds it by under 0.01 eV.", "At a charge of +1, it has 4 Hg at 2.78 to 2.94 Å, where S had 4 Hg at 2.55 Å.", "At a charge of −1 the extra electrons spread widely from each of the search's usual starting structures that settled in PBEsol, whose conduction band lies too low. So four distorted starting structures were relaxed again at a k-point where that band lies 0.70 eV higher. None gave a settled structure with those electrons localised in the gap. A DX centre isn't ruled out.", "Cl₂ is taken as no richer than at 1000 K and 1 bar, and all else is at 0 K. When neutral it costs about nothing, so it mixes freely with the host.", "With so narrow a gap in r²SCAN the bands are far from parabolic, so the band mass is rough, and so is a shallow level's depth. Only the nearest neighbours are listed, so longer bonds may be left out.", "The remaining notes are on the crystal's structure and ground state.", "The crystal lies 42 meV per atom above another structure of this formula, a measured one (COD 9012082) in space group P3_221.", "The ground state's bands, in r²SCAN+rVV10, touch or overlap only slightly, and that functional can close a real gap."]}, "run_times": {"this_property": ["Our DFT code, r²SCAN single point, 2 runs (2 atoms): 3 s (6×6×6 k-mesh) and 6 s (16×16×16 k-mesh) on 4 vCPUs (AMD EPYC).", "Our DFT code, r²SCAN single point with band energies, 4 runs (2 atoms): from 3 s (1,024 k-points, bands at 2 k-points) to 8 s (1,024 k-points, bands at 413 k-points) on 4 vCPUs (AMD EPYC), summing to 21 s.", "Our DFT code, HSE06 single point (2 atoms, 7×7×7 k-mesh): 6 s on 16 vCPUs (AMD EPYC).", "Our DFT code, HSE06 single point with band energies, 2 runs (2 atoms, 7×7×7 k-mesh, bands at 2 k-points): 10 to 11 s each on 16 vCPUs (AMD EPYC).", "Our DFT code, r²SCAN DFPT permittivity and Born charges with their ground state, stopped by an error (2 atoms, 6×6×6 k-mesh): 4 s on 16 vCPUs (AMD EPYC).", "Our DFT code, HSE06 DFPT permittivity and Born charges with their ground state (2 atoms, 6×6×6 k-mesh): 3.8 min on 16 vCPUs (AMD EPYC).", "Our DFT code, r²SCAN DFPT Γ-point phonons with their ground state (2 atoms, 6×6×6 k-mesh): 19 s on 4 vCPUs (AMD EPYC).", "pydefect, finite-size charge corrections, 7 runs: 2 to 3 s each on 4 vCPUs (AMD EPYC), summing to 20 s.", "Its runs, timed or not, include those on the perfect crystal, and any on an element, but not those behind its hull of competing phases."]}}